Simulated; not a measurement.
{"formula": "Li2Pd3Ag4", "space_group": "C2/m", "property": "orbital make-up of the electronic states", "method": {"name": "r²SCAN, with Löwdin's projections of the states", "program": "our DFT code", "known_error": "In our tests on 61 crystals, our DFT code and VASP agreed within 0.05 eV on a centre and 1 point on a share nine times in ten, but another choice of orbitals often changes a share by 10 to 60% of itself, and typically moves a centre by 0.1 eV, or by 0.3 for an early metal's d and 0.7 for a metal's p."}, "notes": ["Our DFT code projects the states on free atoms' orbitals, made orthogonal by Löwdin's method, and our own script averages over energy, so counts and shares are approximate.", "A shell's centre is the mean energy of the middle 80% of its filled states, over all its element's atoms, and its marks are the means around their 10% and 90% points. Its count includes its share of the bonds, so a formally empty shell has one too.", "Energies are from the Fermi level, and states are counted down to −12 eV. A shell may have gaps between its marks, so its centre is a mean and needn't be a level. Weight in a distant band can pull a mark far out, and the centre too.", "Densities of states are of both spins, and are converged to about 5%, except beside narrow peaks and in dips. Those at the Fermi level are averaged over about 0.1 eV, so beside a steep edge they take in its tail."], "caution": "Some of these results are doubtful; see the notes after them.", "values": {"filled_shells": {"Pd 4d": {"electrons_per_atom": 9.6, "centre_eV": -2.2, "lower_mark_eV": -4.4, "upper_mark_eV": -1.0}, "Ag 4d": {"electrons_per_atom": 9.9, "centre_eV": -4.63, "lower_mark_eV": -5.6, "upper_mark_eV": -2.8}}, "states_at_the_fermi_level_per_eV_per_atom": 0.3, "mean_states_per_eV_per_atom_in_ranges_from_the_fermi_level": {"−1.5 to 0 eV": 0.74, "−0.3 to 0 eV": 0.3, "0 to 0.3 eV": 0.28, "0 to 1.5 eV": 0.27}, "shares_at_the_fermi_level_percent": {"Pd 4d": 35, "Ag 4d": 7, "the rest": 58}, "states_at_the_fermi_level_per_eV_per_atom_of_its_element": {"Pd 4d": 0.31, "Ag 4d": 0.048}}, "structure": {"cell": {"a": 8.707, "b": 4.05, "c": 8.333, "beta": 106.83}, "sites": [["Li", "4i", 0.3303, 0, 0.7703], ["Pd", "2a", 0, 0, 0], ["Pd", "4i", 0.334, 0, 0.4474], ["Ag", "4i", 0.0019, 0, 0.3328], ["Ag", "4i", 0.3342, 0, 0.1101]], "relaxed_in": "r²SCAN", "starting_structure": "a calculated one from the Alexandria database"}, "ground_state": {"method": "r²SCAN", "program": "our DFT code", "energy_above_hull_meV_per_atom": 22, "magnetic_order": "none"}, "notes_on_the_results": {"notes": ["Within 1.5 eV of the Fermi level the density of states, per eV and atom and averaged over about 0.1 eV, is highest (1.56) at −1.45 eV. Within 1.5 eV of the Fermi level it is lowest (0.25) at +0.80 eV.", "The rest of the states lies in shells that aren't named, such as most elements' outer s, or in no orbital, as between the atoms. At the Fermi level it is so large that the named shells are a poor description. Most metals' empty p shells aren't projected on, so their neighbours' counts and shares take in part of that weight."]}, "run_times": {"this_property": ["Our DFT code, r²SCAN single point with density of states (9 atoms, 500 k-points, 2,916-point k-mesh for the density of states): 24 s on 16 vCPUs (AMD EPYC)."]}}